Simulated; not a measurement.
{"formula": "LiHfRhSn", "space_group": "F-43m", "property": "relaxed structure and formation energy", "method": {"name": "r²SCAN", "program": "dft", "known_error": "On alloys and other crystals with few anions or none in our tests, it missed measured formation enthalpies by 0.05 eV per atom and volumes by 1.5% on average. Its competing phases and elements may have used any of our builds. Put on one zero, their energies agreed within 0.13 meV per atom in nine of ten, but about one magnetic run in fifty ended in another state."}, "notes": ["A learned potential took the relaxation's first steps, and DFT finished it. No distortion of lower symmetry was looked for, except any that an order of spins or orbitals brings, so the crystal may be unstable against one.", "The values with spin–orbit coupling rest on a further run, with no atom moved. All the others leave it out.", "The hull is built from a list of measured and predicted phases of these elements, in the same method. Most of those were relaxed by a learned potential and then loosely by DFT, which in a few left the potential's cell as it was.", "In our tests the cohesive energies of 22 transition metals missed by 0.4 eV per atom on average, and a compound carries its elements' errors in proportion.", "The formation energy is relative to bcc Li, hcp Hf, fcc Rh and grey Sn.", "Our list of phases has no other structure of this formula, so none was compared.", "In an intermetallic compound, boride, carbide or silicide of a transition metal, the gap in r²SCAN can be too wide as well as too narrow."], "structure": {"cell": {"a": 6.407}, "sites": [["Li", "4a", 0, 0, 0], ["Hf", "4c", 0.25, 0.25, 0.25], ["Rh", "4b", 0.5, 0.5, 0.5], ["Sn", "4d", 0.75, 0.75, 0.75]], "relaxed_in": "r²SCAN", "before_relaxation": {"source": "a calculated one from the Alexandria database", "space_group": "F-43m", "cell": {"a": 6.442}, "sites": [["Li", "4a", 0, 0, 0], ["Hf", "4c", 0.25, 0.25, 0.25], ["Rh", "4b", 0.5, 0.5, 0.5], ["Sn", "4d", 0.75, 0.75, 0.75]]}}, "values": {"formation_energy_eV_per_atom": -0.773, "energy_above_hull_meV_per_atom": 0, "cohesive_energy_eV_per_atom": 4.93, "band_gap_eV": 1.47, "gap_is_direct": false, "least_direct_gap_eV": 2.02, "density_g_per_cm3": 10.28, "volume_Å3_per_atom": 16.44, "magnetic_order": "none", "formation_energy_with_spin_orbit_eV_per_atom": -0.772, "band_gap_with_spin_orbit_eV": 1.43, "least_direct_gap_with_spin_orbit_eV": 1.97, "dimensions_of_bonding": 3, "is_polar": false, "nearest_neighbours_Å": {"Hf–Rh": 2.77, "Li–Sn": 2.77}, "neighbours": {"Li": "4 Sn at 2.77 Å, 4 Hf at 2.77 Å and 6 Rh at 3.20 Å", "Hf": "4 Rh at 2.77 Å, 4 Li at 2.77 Å and 6 Sn at 3.20 Å", "Rh": "4 Hf at 2.77 Å, 4 Sn at 2.77 Å and 6 Li at 3.20 Å", "Sn": "4 Li at 2.77 Å, 4 Rh at 2.77 Å and 6 Hf at 3.20 Å"}, "lowest_mixture_of_other_formulas": [{"formula": "HfRhSn", "space_group": "P-62c", "share_of_atoms": 0.462, "formation_energy_eV_per_atom": -0.773, "structure_is_from": "the Materials Project"}, {"formula": "Li13Sn5", "space_group": "P-3m1", "share_of_atoms": 0.346, "formation_energy_eV_per_atom": -0.439, "structure_is_from": "the Materials Project"}, {"formula": "HfRh", "space_group": "Cmcm", "share_of_atoms": 0.192, "formation_energy_eV_per_atom": -0.946, "structure_is_by_analogy": true}], "energy_above_that_mixture_meV_per_atom": -82}, "notes_on_the_results": {"notes": ["No moments survive from a start with parallel spins.", "The band gap is indirect, from a point near k = (0.28, 0.28, 0) to X. The least direct gap lies at a point near k = (0.3, 0.3, 0). Here k is in the reciprocal axes of the conventional cell."]}, "run_times": {"relaxation_and_ground_state": ["The learned potential PET-MAD, first guess at the structure, which DFT may not use (4 atoms): 11 s on 4 vCPUs (AMD EPYC).", "r²SCAN single point, 3 runs (4 atoms): from 7 s (5×5×5 k-mesh, spin-polarised) to 12 s (8×8×8 k-mesh) on 4 vCPUs (Intel Xeon), summing to 27 s.", "r²SCAN relaxation (4 atoms, 5×5×5 k-mesh, 4 steps): 8 s on 4 vCPUs (Intel Xeon).", "r²SCAN single point with band energies, 4 runs (4 atoms, 5×5×5 k-mesh): from 3 s (bands at 10 k-points) to 8 s (bands at 47 k-points) on 4 vCPUs (Intel Xeon), summing to 25 s.", "r²SCAN+SOC single point with band energies (4 atoms, 5×5×5 k-mesh, bands at 10 k-points): 4 s on 4 vCPUs (Intel Xeon).", "Together these used 5.0 vCPU-minutes."]}}